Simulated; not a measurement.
{"fragment": "SiCl2N(CH3)2", "formula": "SiC2H6NCl2", "face": "tetragonal MoSi₂(110)", "about": "Part of a network of reactions for the thermal atomic layer deposition of MoSi2 on itself. The slab was cut from the crystal at rev-vdW-DF2's lattice (a = 3.215, c = 7.867 Å), and is 6.8 Å thick, with its lowest 50% of atoms held and Mo and Si outermost. In rev-vdW-DF2 its surface energy is 8% above that of the lowest face that was tried, (112), at chemical potentials midway between those of the film's equilibria with its two neighbouring solids. In rev-vdW-DF2's tests of this slab with Cl, CO and an adatom, a finer k-mesh than the energies' moved an energy of adsorption by up to 0.005 eV (0.2%), a wider cell (where the site was the same) by 0.007 eV (0.3%), and more held layers by 0.04 eV (2.1%), where the percentages are of those energies' mean size. The film is taken to be this form of the crystal, though it may grow in another, or be amorphous.", "method": "Plane-wave PAW DFT. rev-vdW-DF2 made the structures and vibrations, from starts that learned potentials proposed, and r²SCAN+rVV10, optB88-vdW and RPBE are single points on those structures. optB88-vdW is close kin to rev-vdW-DF2, so their agreement shows little, and RPBE has no dispersion, so it binds large fragments too weakly. A star marks what is adsorbed. Each fragment is alone in its cell on a clean face, where a film that grows is crowded and rough. Energies are electronic, with no zero-point energy unless they say so. The slab is Mo28Si56, with its lowest 42 atoms held, in a cell of 1.25 nm² by 25 Å, with a dipole correction. Its k-mesh is 2×2 shifted for structures and 3×3 for energies, which are extrapolated from a Gaussian smearing of 0.2 eV. Each energy had a search for lower electronic states. rev-vdW-DF2's also tested for a magnet, and the other methods have spin only where it found one. Free molecules and solids were relaxed in rev-vdW-DF2 too, in cells and meshes of their own, and each method has one cutoff for them and the slab. Atoms count as bonded within 1.22 times the sum of their covalent radii plus 0.1 Å, and hollows of different stacking aren't told apart. Wavenumbers are with the slab held still, so by the reduced mass the stretch of a bond to one of its atoms is too low, by up to about half where that atom is much the lighter.", "search": "The learned potential PET-MAD relaxed 112 starts, which were made by docking it at random sites. It then tried 96 changes to the lowest. Another learned potential relaxed 144 more starts. DFT relaxed 5 of the proposed structures.", "known_errors": ["Against 9 binding energies of H, O and small molecules on Ru, Rh and Ir, derived from measurements, the mean absolute error was 0.33 eV (29% of the mean size) in rev-vdW-DF2, 0.49 (43%) in r²SCAN+rVV10, 0.33 (29%) in optB88-vdW and 0.29 (25%) in RPBE. In rev-vdW-DF2, all of them were too strong. RPBE's error is mostly that of NH₃ and two alkanes, which it binds too weakly or not at all. In rev-vdW-DF2, 7 differences between them of over 0.2 eV (0.61 on average) were 25% off, and 100% had the right sign. So rev-vdW-DF2 missed our pass mark (0.2 eV and 25%, with differences under 50% off and 85% right in sign). Trends between faces are barely tested. No measured case had a halogen, a precursor or a large ligand, or was on Mo or a compound.", "A random 75 early fragments were searched again, about three times as hard and from another seed. In rev-vdW-DF2 that found a state over 0.1 eV lower (3% of a mean formation energy) in 6 of them, by at most 0.8 eV. The larger ones among them had had about 50 to 65 starts on PET-MAD, where later ones have 112."], "first_starts_that_became_something_else_on_PET-MAD": {"SiClN(CH3)2* + Cl*": 4, "SiN(CH3)2* + 2 Cl*": 1}, "formation_energy_eV": {"reaction": "2 CH4(g) + NH3(g) + SiH4(g) + 2 HCl(g) → SiCl2N(CH3)2* + 5.5 H2(g)", "rev-vdW-DF2": -2.05, "r²SCAN+rVV10": -1.9, "optB88-vdW": -2.15, "RPBE": 0.09, "range": "2.24 eV, 145% of their mean size (0.25 eV without RPBE)", "signs": "differ, but only by RPBE's"}, "in_rev-vdW-DF2": {"bonded": "N to 1 Si; Si to 1 Mo and 1 Si", "bonds_to_the_slab_Å": {"N5–Si(s)": [2.04], "Si10–Mo(s)": [2.48], "Si10–Si(s)": [2.84]}, "own_bonds_Å": {"C1–N5": 1.48, "N5–C6": 1.48, "N5–Si10": 1.92, "Si10–Cl11": 2.14, "Si10–Cl12": 2.12}, "bader_charge_e": -0.56, "bader_charges_e": {"C1": 0.28, "N5": -1.45, "C6": 0.28, "Si10": 1.7, "Cl11": -0.75, "Cl12": -0.75}, "work_function_eV": {"clean": 4.45, "with_it": 4.5}, "d_band_centre_of_the_bonded_atoms_when_clean_eV": -0.11, "largest_move_of_a_slab_atom_Å": 0.32, "wavenumbers_cm-1": "25 66 67 95 125 158 190 202 225 235 272 302 304 366 438 458 492 518 876 1002 1057 1094 1127 1195 1367 1394 1406 1419 1431 1440 2861 2878 2957 2972 2991 3033", "poses_and_their_eV_above_it_on_the_structures_mesh": [["N to 1 Si; Si to 1 Mo and 1 Si", 0.0], ["N to 1 Si; Si to 1 Mo", 0.06], ["Si to 1 Mo and 1 Si; Cl to 1 Mo", 0.25]], "structure_Å": "C1 0.00 0.00 2.93; H2 -0.14 1.04 2.61; H3 0.06 -0.01 4.03; H4 -0.87 -0.61 2.61; N5 1.24 -0.58 2.35; C6 1.44 -1.92 2.94; H7 0.52 -2.52 2.81; H8 1.67 -1.84 4.01; H9 2.29 -2.43 2.45; Si10 2.72 0.64 2.29; Cl11 4.25 -0.50 3.25; Cl12 2.26 2.00 3.85; Si(s) 1.17 -0.67 0.31; Mo(s) 2.89 1.32 -0.08"}, "doubts": ["Some of these results are doubtful; see the notes after them."], "notes_on_the_results": {"doubts": ["In DFT 1 of its 5 starts didn't stay whole, and the lowest of those became SiClN(CH3)2* + Cl*, so this minimum may be a high and short-lived one, whose energy is no guide to how strongly the face binds it."]}, "run_times": ["a search for a fragment's poses with the learned potential PET-MAD (96 atoms): 564 s on 16 vCPUs (AMD EPYC).", "relaxations with a learned potential, and not DFT (96 atoms): 30 s on one shared H100.", "rev-vdW-DF2 relaxation of a slab, 6 runs (84 to 96 atoms): 23 to 273 s each on 16 vCPUs (AMD EPYC, Intel Xeon).", "rev-vdW-DF2 single point on a slab, with a search for lower electronic states, 4 runs (84 to 96 atoms): 23 to 801 s each on 16 vCPUs (AMD EPYC, Intel Xeon).", "r²SCAN+rVV10 single point on a slab, with a search for lower electronic states, 2 runs (84 to 96 atoms): 89 to 322 s each on 16 vCPUs (AMD EPYC, Intel Xeon).", "optB88-vdW single point on a slab, with a search for lower electronic states, 2 runs (84 to 96 atoms): 34 to 54 s each on 16 vCPUs (AMD EPYC).", "RPBE single point on a slab, with a search for lower electronic states, 2 runs (84 to 96 atoms): 33 to 37 s each on 16 vCPUs (AMD EPYC).", "rev-vdW-DF2 force constants of an adsorbate by finite differences in the DFT code, 2 runs (96 atoms): 642 to 742 s each on 16 vCPUs (AMD EPYC)."]}